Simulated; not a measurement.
{"formula": "Na3Ce3InS8", "space_group": "R-3m", "property": "magnetic ground state among collinear orders", "method": {"name": "r²SCAN+rVV10", "program": "dft", "known_error": "On compounds of Ce, Yb and the actinides in our tests, it told rightly whether a magnet has a net moment or is an antiferromagnet in 29 of 41, and gave moments to 30 of 43 that have no magnetic order. Its competing phases and elements may have used any of our builds. Put on one zero, their energies agreed within 0.13 meV per atom in nine of ten, but about one magnetic run in fifty ended in another state."}, "notes": ["The moments are spins alone, and a site's is that within a sphere whose radius is about 0.4 of its atom's shortest bond.", "r²SCAN leaves the 4f electron of trivalent Ce at the Fermi level, which can make an insulator a metal. A partly filled 4f shell has several states in r²SCAN, and a calculation can end in one that is up to 0.1 eV per atom above the lowest.", "r²SCAN+rVV10 can give a metal moments that are too large, or that the real one lacks, and can choose the wrong order.", "The moment on Ce is the spin alone, without the orbital moment, which opposes the spin and is usually larger."], "caution": "Some of these results are doubtful; see the notes after them.", "structure": {"cell": {"a": 8.074, "c": 19.691}, "sites": [["Na", "9d", 0.5, 0, 0.5], ["Ce", "9e", 0.5, 0, 0], ["In", "3a", 0, 0, 0], ["S", "6c", 0, 0, 0.2545], ["S", "18h", 0.1595, 0.8405, 0.0755]], "relaxed_in": "r²SCAN+rVV10", "starting_structure": "a calculated one from the Alexandria database"}, "values": {"magnetic_order": "antiferromagnetic", "kind_of_order_is_decided_in_this_method": false, "net_moment_μB_per_formula_unit": 0.0, "site_moments_μB": {"Ce": [0.71, -0.71]}, "list_of_orders": [{"order": "the ground state's order (spins opposed in 2/3 of the Ce–Ce pairs at 4.03 Å and 1/3 at 6.98 Å)", "energy_meV_per_magnetic_atom": -55}, {"order": "spins opposed in 2/3 of the Ce–Ce pairs at 4.03 Å and half at 6.98 Å", "energy_meV_per_magnetic_atom": -55}, {"order": "spins opposed in 2/3 of the Ce–Ce pairs at 4.03 Å and 2/3 at 6.98 Å", "energy_meV_per_magnetic_atom": -55}, {"order": "parallel spins", "energy_meV_per_magnetic_atom": 0}]}, "ground_state": {"method": "r²SCAN+rVV10", "program": "dft", "energy_above_hull_meV_per_atom": 54}, "notes_on_the_results": {"notes": ["By their coarse meshes of k-points, the list's energies can be several meV off.", "The magnetic order is undecided, since the lowest states are too close to rank with confidence. One of them has a net moment of 0.7 μB per formula unit, and the values are for another. Spins are opposed in 2/3 of the Ce–Ce pairs at 4.04 Å. The spins form (110) layers 2.0 Å apart, two up and two down.", "This is the lowest state found from seven collinear starts. The list's distances and energies, per Ce, are from rougher runs with fewer k-points, on the structure relaxed from parallel spins. With the two compared states relaxed and with the full k-points, this state lies 55 meV per Ce below parallel spins. The list leaves out further states, from +0.1 up.", "In our runs on such 4f spins, the parallel order and the best opposed one mostly lie within a few meV, so a difference this large probably comes from another filling of the 4f orbitals. So the order is in doubt.", "The ground state's Fermi level lies less than 0.1 eV above a gap of about 1.1 eV, with 4 electrons between them for every 30 atoms, and less than 0.1 eV below a gap of about 0.7 eV, with 2 holes between them for every 30 atoms."]}}